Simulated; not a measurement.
{"material": "P6₃/mmc Tc(0001) on P6₃/mmc NbSe₂(0001)", "family": "joints between two conductors", "design": {"substrate": "NbSe2", "film": "Tc", "fit": 1}, "method": "One abrupt interface between two stoichiometric slabs in vacuum, at 0 K, with the film strained to the substrate. Indices are on the axes of each space group's standard setting. Each crystal was relaxed beforehand in r²SCAN+rVV10 in VASP. The learned potential PET-MAD ranked its faces and endings, and with D3 chose the arrangement, and but for magnetic metals and some other magnets set the film's thinning and inner displacements and each slab's far face, which DFT holds as they are. r²SCAN+rVV10 in our DFT code (PAW, 480 eV, dipole correction) relaxed up to 6 Å on each side of the interface, and the same atoms of each slab alone, for up to three pairs of endings. The values are those of the pair with the highest work of separation less the cost of its two cuts, which is the potential's less what the bare slabs gain in DFT.", "check_against_measurements": {"summary": "The works were compared with published values for 30 pairs. The 6 pairs of solid elements, whose values rest on estimated surface energies, were 0.27 J/m² off (root mean square), but the 24 of a metal on a carbide, nitride or boride, mostly measured as liquid drops and then raised by 28% (the median by which the solid metals' calculated surface energies exceed their liquids' measured surface tensions), were 1.3 J/m² too high on average, and their differences hardly beat predicting none (1.15 against 1.26 J/m²). The work functions of 41 faces, nearly all of elements, were 0.31 eV off, and 0.11 eV too low on average. Works between other compounds, and the distance, are unchecked. About a fifth of the library was added after this comparison: most of its magnets, ordered alloys and semimetals, every crystal of over 24 atoms, and those with Pr, Nd or a noble gas.", "properties": {"work of separation": {"bar": "missed, with an error in a change of 1.18 J/m², against a bar of 0.45 and 1.44 for predicting no change", "least_change_taken_as_resolved": "1.45 J/m²"}, "contact potential": {"bar": "missed, with an error in a change of 0.41 eV, against a bar of 0.30 and 0.82 for predicting no change", "least_change_taken_as_resolved": "0.45 eV"}}}, "warnings": ["Nothing tests how far the two crystals would react in time, or whether this interface could be grown. Other faces, endings or oxygen contents can give very different values."], "substrate": {"formula": "NbSe2", "space_group": "P6_3/mmc", "lattice_lengths_A": [3.467, 3.467, 12.687], "face": "(0001)", "cells_in_the_ending": 1, "outer_planes_before_relaxing": "Se, Nb at 1.7 Å", "on_the_relaxed_bare_face": "each element's outermost atom lies at a depth of 0.0 Å for Se and 1.7 Å for Nb", "bare_work_function_eV": 5.78}, "film": {"formula": "Tc", "space_group": "P6_3/mmc", "lattice_lengths_A": [2.733, 2.733, 4.377], "face": "(0001)", "cells_in_the_ending": 1, "outer_planes_before_relaxing": "Tc, Tc at 2.2 Å", "note": "The lattice lengths are the unstrained crystal's, and the bare levels the strained film's.", "bare_work_function_eV": 4.94}, "fit": "7 cells of Tc(0001) on 4 of NbSe₂(0001), with [1-540] along [11-20], in 41.6 Å² and 66 atoms; the film is strained by −4.1% and −4.1% in the plane and +2.8% along its normal", "values": {"work_of_separation_J_per_m2": 2.02, "shortest_distance_across_A": 2.51, "contact_potential_eV": -0.84}, "standard_errors": {}, "definitions": {"work_of_separation_J_per_m2": "The energy to part the interface into two relaxed slabs, with the film still strained.", "shortest_distance_across_A": "The shortest distance between an atom of the substrate and one of the film.", "contact_potential_eV": "The film's work function less the substrate's, on the bare faces that join."}, "search": ["the learned potential PET-MAD, with D3's dispersion, relaxed 32 placings, and has a work of separation of 2.21 J/m² for this one", "NbSe₂ ends, before relaxing and in one cell of its face, in Se, Nb at 1.7 Å", "Tc ends, before relaxing and in one cell of its face, in Tc, Tc at 2.2 Å"], "other_endings": [], "bonding": "shortest distance across 2.51 Å (Tc–Se, the film's atom first); contacts within 1.17 times their covalent radii and 0.7 Å of both atoms' shortest: Tc–Se 16.8 per nm² at 2.51–2.69 Å", "structure": {"cell_A": [[6.933, 0.0, 0.0], [-3.467, 6.004, 0.0], [0.0, 0.0, 38.4]], "symbols": "Se Nb Se Se Nb Se Se Nb Se Se Nb Se Se Nb Se Se Nb Se Se Nb Se Se Nb Se Tc Tc Tc Tc Tc Tc Tc Tc Tc Tc Tc Tc Tc Tc Tc Tc Tc Tc Tc Tc Tc Tc Tc Tc Tc Tc Tc Tc Tc Tc Tc Tc Tc Tc Tc Tc Tc Tc Tc Tc Tc Tc", "substrate_atoms": 24, "positions_from_the_learned_potential_A": [[-0.01, 2.0, 7.65], [6.93, 0.0, 9.32], [-0.01, 2.01, 10.97], [1.72, 1.02, 13.93], [3.48, 5.98, 15.56], [1.69, 1.01, 17.3], [-1.74, 5.0, 7.65], [5.19, 3.0, 9.32], [-1.74, 5.01, 10.97], [0.03, 4.02, 13.93], [-1.7, 3.04, 15.56], [0.04, 4.06, 17.3], [3.46, 2.0, 7.65], [3.46, 0.0, 9.32], [3.46, 2.01, 10.97], [5.21, 1.01, 13.93], [3.44, 0.02, 15.56], [5.2, 1.01, 17.14], [1.72, 5.0, 7.65], [1.73, 3.0, 9.32], [1.73, 5.01, 10.97], [3.47, 3.98, 13.93], [1.74, 3.01, 15.58], [3.5, 3.96, 17.3], [3.7, 1.29, 30.75], [3.21, 2.73, 28.55], [3.7, 1.3, 26.3], [3.21, 2.73, 24.08], [3.71, 1.28, 21.82], [3.22, 2.75, 19.67], [1.72, 3.01, 30.75], [1.23, 4.44, 28.55], [1.72, 3.01, 26.3], [1.22, 4.44, 24.08], [1.72, 3.01, 21.8], [1.2, 4.44, 19.67], [1.23, 0.44, 30.75], [0.73, 1.87, 28.55], [1.23, 0.44, 26.3], [0.73, 1.87, 24.08], [1.23, 0.44, 21.79], [0.75, 1.85, 19.66], [-0.26, 4.72, 30.75], [2.71, 0.16, 28.55], [-0.26, 4.73, 26.3], [2.71, 0.15, 24.09], [-0.26, 4.72, 21.79], [2.7, 0.18, 19.63], [-0.75, 2.15, 30.75], [-1.25, 3.59, 28.55], [-0.76, 2.15, 26.3], [-1.25, 3.58, 24.09], [-0.77, 2.16, 21.82], [-1.23, 3.58, 19.62], [2.22, 5.58, 30.75], [5.19, 1.01, 28.55], [2.22, 5.59, 26.3], [5.19, 1.01, 24.09], [2.23, 5.59, 21.82], [5.19, 1.01, 19.61], [4.2, 3.87, 30.75], [3.7, 5.3, 28.55], [4.2, 3.87, 26.3], [3.7, 5.3, 24.09], [4.19, 3.87, 21.79], [3.68, 5.28, 19.63]], "relaxed_positions_A": [[-0.01, 2.0, 7.65], [6.93, 0.0, 9.32], [-0.01, 2.01, 10.97], [1.71, 1.02, 13.95], [3.48, 5.97, 15.59], [1.69, 1.04, 17.31], [-1.74, 5.0, 7.65], [5.19, 3.0, 9.32], [-1.74, 5.01, 10.97], [0.0, 4.02, 13.95], [-1.72, 3.05, 15.59], [0.03, 4.04, 17.3], [3.46, 2.0, 7.65], [3.46, 0.0, 9.32], [3.46, 2.01, 10.97], [5.19, 1.01, 13.97], [3.42, 0.02, 15.59], [5.19, 1.01, 17.17], [1.72, 5.0, 7.65], [1.73, 3.0, 9.32], [1.73, 5.01, 10.97], [3.46, 4.0, 13.95], [1.73, 3.02, 15.58], [3.46, 3.97, 17.31], [3.71, 1.29, 30.72], [3.22, 2.72, 28.53], [3.71, 1.29, 26.28], [3.21, 2.73, 24.1], [3.71, 1.28, 21.78], [3.22, 2.74, 19.69], [1.73, 3.0, 30.72], [1.24, 4.44, 28.53], [1.73, 3.01, 26.28], [1.23, 4.44, 24.09], [1.73, 3.01, 21.77], [1.21, 4.44, 19.68], [1.24, 0.43, 30.72], [0.74, 1.87, 28.53], [1.23, 0.43, 26.28], [0.73, 1.87, 24.1], [1.24, 0.44, 21.74], [0.74, 1.85, 19.69], [-0.25, 4.72, 30.72], [2.72, 0.15, 28.53], [-0.25, 4.72, 26.28], [2.71, 0.15, 24.11], [-0.25, 4.72, 21.74], [2.71, 0.18, 19.64], [-0.75, 2.15, 30.72], [-1.24, 3.58, 28.53], [-0.75, 2.15, 26.28], [-1.25, 3.59, 24.11], [-0.76, 2.16, 21.78], [-1.22, 3.58, 19.64], [2.23, 5.58, 30.72], [5.2, 1.01, 28.53], [2.22, 5.58, 26.28], [5.19, 1.01, 24.11], [2.24, 5.59, 21.78], [5.19, 1.01, 19.68], [4.21, 3.86, 30.72], [3.71, 5.3, 28.53], [4.2, 3.87, 26.28], [3.7, 5.3, 24.11], [4.2, 3.87, 21.74], [3.69, 5.28, 19.63]], "largest_force_eV_per_A": 0.047}, "run_times": ["structure search with the learned potential PET-MAD and D3 (66 atoms): 93 s on 16 vCPUs (AMD EPYC).", "r²SCAN+rVV10 relaxation of a slab in our DFT code, 3 runs (24 to 66 atoms): 42 to 379 s each on 16 vCPUs (AMD EPYC, Intel Xeon).", "r²SCAN+rVV10 single point of a slab in our DFT code, 3 runs (24 to 66 atoms): 23 to 175 s each on 16 vCPUs (AMD EPYC)."]}